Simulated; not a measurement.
{"formula": "CaMnAl4", "space_group": "Pmma", "property": "magnetic ground state among collinear orders", "method": {"name": "r²SCAN", "program": "dft", "known_error": "On metals of V to Ni other than oxides and halides in our tests, it told rightly whether a magnet has a net moment or is an antiferromagnet in 82 of 96, made strong magnets' net moments 14% too large on average, and gave moments to 13 of 22 that have no magnetic order. Its competing phases and elements may have used any of our builds. Put on one zero, their energies agreed within 0.13 meV per atom in nine of ten, but about one magnetic run in fifty ended in another state."}, "notes": ["The moments are spins alone, and a site's is that within a sphere whose radius is about 0.4 of its atom's shortest bond.", "A label such as Al1 counts that element's sites, in the structure's order.", "Moments that are too large can reverse the polarisation's sign, as they do in iron.", "In our tests r²SCAN made most magnetic metals' net moments too large, a few by over half. A weak moment can be several times too large, and even a large one may not be real."], "caution": "Some of these results are doubtful; see the notes after them.", "structure": {"cell": {"a": 7.88, "b": 4.005, "c": 6.96}, "sites": [["Ca", "2e", 0.25, 0, 0.383], ["Mn", "2e", 0.25, 0, 0.8042], ["Al", "2a", 0, 0, 0], ["Al", "2f", 0.25, 0.5, 0.0432], ["Al", "4j", 0.0611, 0.5, 0.7007]], "relaxed_in": "r²SCAN", "starting_structure": "a calculated one from the Alexandria database"}, "values": {"magnetic_order": "ferromagnetic", "kind_of_order_is_decided_in_this_method": true, "net_moment_μB_per_formula_unit": 2.43, "magnetisation_T": 0.26, "site_moments_μB": {"Mn": 2.5, "Al1": -0.05}, "spin_polarisation_at_fermi_level_percent": -60, "list_of_orders": [{"order": "parallel spins", "energy_meV_per_magnetic_atom": 0}, {"order": "spins opposed in none of the Mn–Mn pairs at 4.02 Å, 1/4 at 4.79 Å, 1/4 at 5.77 Å and half at 6.95 Å", "energy_meV_per_magnetic_atom": 33}, {"order": "spins opposed in none of the Mn–Mn pairs at 4.02 Å, all at 4.79 Å, none at 5.77 Å and all at 6.95 Å", "energy_meV_per_magnetic_atom": 35}, {"order": "spins opposed in all of the Mn–Mn pairs at 4.02 Å, none at 4.79 Å, all at 5.77 Å and all at 6.95 Å", "energy_meV_per_magnetic_atom": 46}]}, "ground_state": {"method": "r²SCAN", "program": "dft", "energy_above_hull_meV_per_atom": 71}, "notes_on_the_results": {"notes": ["By their coarse meshes of k-points, the list's energies can be several meV off.", "The polarisation is averaged over about 0.1 eV, and is negative since it favours the minority spin.", "This is the lowest state found from 19 collinear starts. The list's distances and energies, per Mn, are from rougher runs with fewer k-points, on the structure relaxed from parallel spins. With the two compared states relaxed and with the full k-points, the best other state (spins opposed in none of the pairs at 4.02 Å, all at 4.79 Å, none at 5.77 Å and all at 6.95 Å) lies 30 meV per Mn higher. The list leaves out further states, from +46 up."]}}